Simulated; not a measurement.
{"formula": "Cd3PI2Br", "space_group": "Pm", "property": "orbital make-up of the electronic states", "method": {"name": "r²SCAN+rVV10, with Löwdin's projections of the states", "program": "our DFT code", "known_error": "In our tests on 61 crystals, our DFT code and VASP agreed within 0.05 eV on a centre and 1 point on a share nine times in ten, but another choice of orbitals often changes a share by 10 to 60% of itself, and typically moves a centre by 0.1 eV, or by 0.3 for an early metal's d and 0.7 for a metal's p."}, "notes": ["Our DFT code projects the states on free atoms' orbitals, made orthogonal by Löwdin's method, and our own script averages over energy, so counts and shares are approximate.", "A shell's centre is the mean energy of the middle 80% of its filled states, over all its element's atoms, and its marks are the means around their 10% and 90% points. Its count includes its share of the bonds, so a formally empty shell has one too.", "In our tests against measurement (in arXiv:1505.05245 and arXiv:2007.11150), r²SCAN put the d states of Zn and Cd 1.6 to 3.2 eV too high.", "Energies are from the valence-band top, and states are counted down to −17 eV. A shell may have gaps between its marks, so its centre is a mean and needn't be a level. Weight in a distant band can pull a mark far out, and the centre too.", "The shares of the highest filled and the lowest empty state are means over any states that are degenerate with them. Those within 0.3 eV can differ, since a flatter band nearby can outweigh that state.", "These states are calculated without spin–orbit coupling, which would split Br 4p and I 5p.", "The remaining notes are on the crystal's structure and ground state.", "The gap in r²SCAN+rVV10 is typically 20 to 30% too narrow, by our tests."], "caution": "Some of these results are doubtful; see the notes after them.", "values": {"filled_shells": {"Cd 4d": {"electrons_per_atom": 10.0, "centre_eV": -8.09, "lower_mark_eV": -8.3, "upper_mark_eV": -7.6}, "P 3p": {"electrons_per_atom": 4.6, "centre_eV": -1.48, "lower_mark_eV": -4.9, "upper_mark_eV": -0.4}, "I 5p": {"electrons_per_atom": 5.6, "centre_eV": -2.14, "lower_mark_eV": -4.0, "upper_mark_eV": -0.9}, "Br 4p": {"electrons_per_atom": 5.7, "centre_eV": -2.95, "lower_mark_eV": -4.4, "upper_mark_eV": -1.6}}, "shares_within_0.3_eV_of_the_valence_band_top_percent": {"P 3p": 70, "I 5p": 17, "Cd 4d": 5, "Br 4p": 2, "the rest": 6}, "shares_within_0.3_eV_of_the_conduction_band_bottom_percent": {"I 5p": 10, "P 3p": 4, "Br 4p": 3, "the rest": 83}, "shares_of_the_highest_filled_state_percent": {"P 3p": 81, "I 5p": 7, "Cd 4d": 6, "Br 4p": 3, "the rest": 4}, "shares_of_the_lowest_empty_state_percent": {"I 5p": 8, "Br 4p": 2, "P 3p": 1, "the rest": 88}}, "structure": {"cell": {"a": 7.127, "b": 4.41, "c": 7.592, "beta": 90.94}, "sites": [["Cd", "1a", 0, 0, 0], ["Cd", "1a", 0.4608, 0, 0.7373], ["Cd", "1b", 0.017, 0.5, 0.5807], ["P", "1a", 0.1155, 0, 0.6958], ["I", "1a", 0.6182, 0, 0.0803], ["I", "1b", 0.1465, 0.5, 0.2116], ["Br", "1b", 0.6207, 0.5, 0.5719]], "relaxed_in": "r²SCAN+rVV10", "starting_structure": "a calculated one, made by putting other elements into a structure from the Materials Project or the Crystallography Open Database and relaxing it with the learned potential PET-OMat"}, "ground_state": {"method": "r²SCAN+rVV10", "program": "our DFT code", "energy_above_hull_meV_per_atom": 32, "magnetic_order": "none"}, "notes_on_the_results": {"notes": ["The rest of the states lies in shells that aren't named, such as most elements' outer s, or in no orbital, as between the atoms. At the conduction-band bottom it is so large that the named shells are a poor description. Most metals' empty p shells aren't projected on, so their neighbours' counts and shares take in part of that weight."]}, "run_times": {"this_property": ["Our DFT code, r²SCAN+rVV10 single point with density of states (7 atoms, 96 k-points, 832-point k-mesh for the density of states): 46 s on 16 vCPUs (Intel Xeon)."]}}